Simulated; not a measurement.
{"step": "Al(CH3CH(CH2)CH3)Cl2* → Al(CH3CH(CH2)CH3)Cl* + Cl*", "abbreviations": {"CH3CH(CH2)CH3": "isobutyl, C4H9"}, "face": "RuAl(110)", "about": "Part of a network of reactions for the thermal atomic layer deposition of RuAl on itself. The slab was cut from the crystal at rev-vdW-DF2's lattice (a = 2.993 Å), and is 6.3 Å thick, with its lowest 50% of atoms held and Al and Ru outermost. In rev-vdW-DF2 its surface energy is 42% above that of the lowest face that was tried, (100), at chemical potentials midway between those of the film's equilibria with its two neighbouring solids. In rev-vdW-DF2's tests of this slab with Cl, CO and an adatom, a finer k-mesh than the energies' moved an energy of adsorption by up to 0.007 eV (0.4%), a wider cell (where the site was the same) by 0.01 eV (0.6%), and more held layers by 0.05 eV (2.7%), where the percentages are of those energies' mean size. The clean slab has no moment in rev-vdW-DF2, but r²SCAN+rVV10 has a magnetic state that is 1 meV an atom lower, which isn't used.", "method": "Plane-wave PAW DFT in our DFT code. rev-vdW-DF2 made the structures and vibrations, from starts that learned potentials proposed, and r²SCAN+rVV10, optB88-vdW and RPBE are single points on those structures. optB88-vdW is close kin to rev-vdW-DF2, so their agreement shows little, and RPBE has no dispersion, so it binds large fragments too weakly. A star marks what is adsorbed. Each fragment is alone in its cell on a clean face, where a film that grows is crowded and rough. Energies are electronic, with no zero-point energy unless they say so. The slab is Al32Ru32, with its lowest 32 atoms held, in a cell of 1.01 nm² by 25 Å, with a dipole correction. Its k-mesh is 2×2 shifted for structures and 3×3 for energies, which are extrapolated from a Gaussian smearing of 0.2 eV. Each energy had a search for lower electronic states. rev-vdW-DF2's also tested for a magnet, and the other methods have spin only where it found one. Wavenumbers are with the slab held still, so by the reduced mass the stretch of a bond to one of its atoms is too low, by up to about half where that atom is much the lighter. Reactants and products are each at their lowest found, and apart, from runs that aren't among those timed here. Free molecules and solids were relaxed in rev-vdW-DF2 too, in cells and meshes of their own, and each method has one cutoff for them and the slab. Atoms count as bonded within 1.22 times the sum of their covalent radii plus 0.1 Å, and hollows of different stacking aren't told apart.", "search": "The learned potential PET-MAD began 18 scans and 40 guesses with the bonds half made, and refined the lowest, which it also tried at 24 other places. Another learned potential climbed from 32 copies of the lowest tops. DFT tried 4 of the lowest paths, and a lower one may exist. Moves between sites and conformers are taken to be faster than the step. One calculator jumped between all these structures, which is the likely cause of any warning on its trajectory's energy.", "known_errors": ["Against 15 barriers of small molecules on Ru, Rh, Ir and NiAl, derived from measurements (three are those of functionals that match molecular beams, one of them RPBE), the mean absolute error was 0.41 eV (46% of the mean size) in rev-vdW-DF2, 0.50 (55%) in r²SCAN+rVV10, 0.35 (39%) in optB88-vdW and 0.16 (18%) in RPBE. On average rev-vdW-DF2 put the 7 from the gas 0.56 eV (77%) too low, the 5 splittings on the surface 0.29 eV (31%) too low and the 3 recombinations 0.28 eV (22%) too high. In rev-vdW-DF2, 29 differences between them of over 0.2 eV (0.87 on average) were 58% off, and 86% had the right sign. So rev-vdW-DF2 missed our pass mark (0.2 eV and 25%, with differences under 50% off and 85% right in sign). RPBE met it. Trends between faces are barely tested. No measured case had a halogen, a precursor or a large ligand, or was on Mo or a silicide.", "In all 26 whole reactions that were checked against tabulated enthalpies (of metal halides, carbonyls and RuO₄), all four methods put the way from the gaseous precursor to the film too far uphill, by a mean 1.6 to 1.9 eV a molecule (47% to 57% of the mean size). Their spread doesn't show this error, and how it's shared among the steps is unknown.", "A random 162 steps were searched again on PET-MAD alone, about three times as hard and from another seed. In rev-vdW-DF2 its top was over 0.1 eV lower (about 14% of a typical barrier) in 24, and that much higher in 11. Only 10 of the lower ones were converged saddles that lead to the products, and those were at most 0.5 eV lower.", "As a test of the program alone, VASP made r²SCAN+rVV10 single points on the same structures for 1099 steps of smaller fragments without spin. Its barriers differed from our DFT code's by a mean 0.004 eV (0.6% of their mean size), and by at most 0.03."], "outcome": "The top is a saddle that was converged on DFT's forces, with a negative curvature along its mode. DFT relaxations from its two sides gave the structures before and after it. Those could stop at 0.05 eV/Å, so either may be a shelf and no true minimum.", "top_above_the_reactants_eV": {"rev-vdW-DF2": 0.21, "r²SCAN+rVV10": 0.24, "optB88-vdW": 0.24, "RPBE": 0.26, "range": "0.05 eV, 21% of their mean size (0.03 eV without RPBE)"}, "top_above_the_free_molecule_eV": {"rev-vdW-DF2": -2.35, "r²SCAN+rVV10": -2.65, "optB88-vdW": -2.34, "RPBE": -0.72, "range": "1.93 eV, 96% of their mean size (0.31 eV without RPBE)", "signs": "agree"}, "reaction_energy_eV": {"rev-vdW-DF2": 0.12, "r²SCAN+rVV10": 0.13, "optB88-vdW": 0.18, "RPBE": 0.16, "range": "0.06 eV, 41% of their mean size (0.06 eV without RPBE)", "signs": "agree"}, "rates": {"about": "By transition-state theory, at kT/h over the highest in free energy of the top and the two sides, with no tunnelling, diffusion or count of equivalent paths. Where two fragments meet, a constant is per site, and is to be multiplied by both coverages. The adsorbate's atoms vibrate harmonically on a rigid slab, with imaginary modes and those under 50 cm⁻¹ raised to that, which understates the entropy of what is loosely bound.", "°C": [200, 300, 400], "forward": {"rev-vdW-DF2_zero_point_change_to_the_top_eV": -0.01, "rev-vdW-DF2_prefactor_over_the_top_at_300_°C_per_s": "4.6e+12", "log10_rate_constant_per_s": {"rev-vdW-DF2": [10.5, 10.9, 11.2], "r²SCAN+rVV10": [10.2, 10.6, 10.9], "optB88-vdW": [10.2, 10.7, 11.0], "RPBE": [10.0, 10.5, 10.9], "range": [0.5, 0.4, 0.3], "range_without_RPBE": [0.3, 0.3, 0.3]}}, "backward": {"rev-vdW-DF2_zero_point_change_to_the_top_eV": 0.0, "rev-vdW-DF2_prefactor_over_the_top_at_300_°C_per_s": "1.8e+12", "log10_rate_constant_per_s": {"rev-vdW-DF2": [11.2, 11.4, 11.5], "r²SCAN+rVV10": [11.0, 11.3, 11.4], "optB88-vdW": [11.6, 11.7, 11.8], "RPBE": [11.2, 11.4, 11.5], "range": [0.6, 0.4, 0.4], "range_without_RPBE": [0.6, 0.4, 0.4]}}, "from_the_gas": {"about": "Of an ideal gas that is trapped at every collision, and then either leaves or takes this step, on 15 sites a nm².", "collisions_per_site_and_s_at_10_Pa": [6500.0, 5900.0, 5400.0], "log10_chance_per_collision": {"rev-vdW-DF2": [0.0, 0.0, 0.0], "r²SCAN+rVV10": [0.0, 0.0, 0.0], "optB88-vdW": [0.0, 0.0, 0.0], "RPBE": [0.0, -0.2, -0.7], "range": [0.0, 0.2, 0.7], "range_without_RPBE": [0.0, 0.0, 0.0]}}}, "in_rev-vdW-DF2": {"apart": {"Al(CH3CH(CH2)CH3)Cl2*": "Al to 1 Al and 2 Ru; Cl to 1 Ru (×2)", "Al(CH3CH(CH2)CH3)Cl*": "Al to 1 Al and 2 Ru; Cl to 1 Ru", "Cl*": "Cl to 1 Al and 2 Ru"}, "along_the_path": {"before": {"eV_against_the_top_on_the_structures_mesh": -0.23, "parting_Al1–Cl16_Å": 2.24, "bonded": "Al to 1 Al and 2 Ru; H to 1 Ru; Cl to 1 Ru (×2)"}, "top": {"eV_against_the_top_on_the_structures_mesh": 0.0, "parting_Al1–Cl16_Å": 2.69, "bonded": "Al to 1 Al and 2 Ru; Cl to 1 Ru; Cl to 2 Ru"}, "after": {"eV_against_the_top_on_the_structures_mesh": -0.08, "parting_Al1–Cl16_Å": 3.27, "bonded": "Al to 1 Al and 2 Ru; Cl to 1 Ru; Cl to 1 Al and 2 Ru"}}, "at_the_top": {"bonds_to_the_slab_Å": {"Al1–Ru(s)": [2.48, 2.76], "Al1–Al(s)": [2.71], "Cl15–Ru(s)": [2.63], "Cl16–Ru(s)": [2.5, 2.8]}, "own_bonds_Å": {"Al1–C2": 1.99, "C2–C5": 1.53, "C5–H6": 1.16, "C5–C7": 1.53, "C5–C11": 1.53, "Al1–Cl15": 2.23, "Al1–Cl16": 2.69}, "bader_charge_e": -0.05, "bader_charges_e": {"Al1": 1.98, "C2": -0.66, "C5": 0.07, "C7": 0.02, "C11": 0.03, "Cl15": -0.74, "Cl16": -0.63}, "work_function_eV": {"clean": 4.91, "with_it": 4.67}, "d_band_centre_of_the_bonded_atoms_when_clean_eV": -0.83, "largest_move_of_a_slab_atom_Å": 0.18, "wavenumbers_cm-1": "101i 41 56 69 82 99 102 124 141 149 206 208 227 255 282 346 377 401 436 610 631 807 873 935 941 986 1042 1105 1137 1150 1210 1241 1345 1361 1377 1423 1428 1441 1446 2326 2895 2922 2925 2942 2984 2991 2996 2997", "structure_Å": "Al1 0.00 0.00 2.11; C2 -1.31 0.78 3.38; H3 -1.14 0.34 4.38; H4 -0.97 1.83 3.45; C5 -2.82 0.74 3.08; H6 -2.96 0.88 1.95; C7 -3.44 -0.61 3.45; H8 -3.36 -0.77 4.53; H9 -4.50 -0.64 3.17; H10 -2.92 -1.45 2.95; C11 -3.57 1.89 3.74; H12 -3.46 1.84 4.83; H13 -3.17 2.87 3.40; H14 -4.64 1.86 3.49; Cl15 2.02 0.74 2.70; Cl16 -0.47 -2.64 2.23; Al(s) -1.03 1.11 -0.13; Ru(s) -0.25 -1.39 0.08; Ru(s) 1.56 1.15 0.14; Ru(s) -1.84 -3.72 0.04"}}, "notes": ["No barrier was sought between the gas and its adsorbed state."], "run_times": ["a search for a fragment's poses with the learned potential PET-MAD (80 atoms): 1,243 s on 16 vCPUs (Intel Xeon).", "a search for a step's saddles with the learned potential PET-MAD (80 atoms): 447 s on 16 vCPUs (AMD EPYC).", "rev-vdW-DF2 search for a saddle and its ends in our DFT code, with the learned potential PET-MAD choosing the steps, 2 runs (80 atoms): 260 to 416 s each on 16 vCPUs (AMD EPYC).", "rev-vdW-DF2 relaxation of a slab in our DFT code (64 atoms): 22 s on 16 vCPUs (AMD EPYC).", "rev-vdW-DF2 single point on a slab in our DFT code, with a search for lower electronic states, 3 runs (64 to 80 atoms): 15 to 615 s each on 16 vCPUs (AMD EPYC, Intel Xeon).", "r²SCAN+rVV10 single point on a slab in our DFT code, with a search for lower electronic states, 2 runs (64 to 80 atoms): 122 to 202 s each on 16 vCPUs (AMD EPYC, Intel Xeon).", "optB88-vdW single point on a slab in our DFT code, with a search for lower electronic states, 2 runs (64 to 80 atoms): 29 to 92 s each on 16 vCPUs (AMD EPYC, Intel Xeon).", "RPBE single point on a slab in our DFT code, with a search for lower electronic states, 2 runs (64 to 80 atoms): 24 to 40 s each on 16 vCPUs (AMD EPYC, Intel Xeon).", "searches for saddles and their ends with a learned potential, and not DFT (80 atoms): 18 s on one shared H100.", "rev-vdW-DF2 force constants of an adsorbate by finite differences in our DFT code, 3 runs (80 atoms): 269 to 532 s each on 16 vCPUs (AMD EPYC)."]}